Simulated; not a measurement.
{"property": "migration barrier of a dopant or an impurity", "host": "C", "host_structure": "diamond-cubic", "guest": "Cr", "defect": "interstitial Cr", "charge": 0, "unpaired_electrons": 0, "choice_of_charge": "A rough first look in r²SCAN tried the charges +3, +2, +1 and 0, and set aside +3, for which it had no lowest form that held its carriers. This one was taken as the lowest of the rest over part of the gap. It needn't be the stable one at a given Fermi level.", "definition": "The highest point of the lowest path that was found on which the guest can travel without end in at least one direction, counted from the defect's lowest form (a form is a relaxed local minimum), at a fixed charge and spin. As for diffusion in equilibrium, the path needn't pass through that form, though a guest that starts there has to get out of it first. The guest may take a host atom's site while that atom stays beside it (within 3.3 Å for the lowest form, unless the path has a lower one, and about 4.7 Å on the way, or 0.3 Å more in the larger cell). It leaves out the energy to form the defect, and any trapping at others.", "method": "Plane-wave PAW DFT in our DFT code, on the host's r²SCAN lattice, with the supercell fixed and all atoms free. Forms were relaxed from many starts and joined by climbing-image elastic bands, in r²SCAN at 420 eV, in 128 sites with one mean-value k-point. The search then went on from its low forms and hops in 432 sites with the Γ point. In all it took 120 relaxations and 129 bands in r²SCAN. r²SCAN's barrier is from single points on the deciding structures, at 520 eV with one mean-value k-point. HSE06's adds to each of those the change from r²SCAN to HSE06 in the 128-site cell, where both relaxed the forms and the bands. HSE06 had no search of its own. The barrier has no spin polarisation. Single points at 420 eV, with the searches' k-points, then tested the lowest form and the highest saddle against r²SCAN's triplet and, if that lay under 2.5 eV above, against a start with opposite spins. Warnings about magnetism can come from those. There is no zero-point, thermal, spin–orbit or added dispersion term.", "known_errors": "Against measured barriers of interstitials, r²SCAN missed 13 in covalent semiconductors, mostly silicon, by 0.11 eV on average (at worst 0.75 too low); 5 of H, Li and He in TiO₂, SnO₂ and In₂O₃ by 0.42 eV on average (at worst 1.15 too low); and 10 loosely measured ones, most in nitrides, by 0.43 eV on average (at worst 1.15 too low). HSE06 did about as well. None was of a halogen or in HfO₂, ZrO₂ or Al₂O₃, and a measured barrier can include trapping or be along a harder direction. The search can miss a lower form or path. A second one, with other random starts and twice the effort, moved 3 of 97 barriers by over 0.1 eV. VASP, on the same structures, came within 0.02 eV of 18 r²SCAN barriers of closed-shell defects in hosts with a gap, on average, and 0.11 at worst.", "doubts": ["Some of these results are doubtful; see the notes after them."], "migration_barrier_eV": {"r2SCAN": 3.28, "HSE06": 2.75}, "r2SCAN_barrier_is_for_travel": "in all three dimensions", "directions": {"about": "These are r²SCAN's as relaxed, and those by extent count from form A. Directions and planes are in the conventional cell, and stand for their equivalents, which together may span more dimensions than one path does. All but the lowest had a lighter search, and so are upper bounds.", "r2SCAN_barriers_by_extent_of_travel_eV": {"in all three dimensions": 3.26}}, "path": {"about": "Structures and energies here are r²SCAN's as relaxed, before the final single points, and energies count from form A. A letter stands for all of a form's copies by symmetry, and a hop may be taken either way. Up to five of the lowest forms are listed, with those on the path. Other atoms than those named may lie well off their sites.", "forms": {"A": {"r2SCAN_energy_eV": 0.0, "is": "Cr between the sites. Nearest to the guest are 10 C at 1.76 to 2.02 Å."}, "B": {"r2SCAN_energy_eV": 0.1, "is": "Cr on a site of C, with a displaced C atom 1.6 Å from it. Nearest to the guest are 5 C at 1.65 to 1.90 Å."}, "C": {"r2SCAN_energy_eV": 0.93, "is": "Cr between the sites. Nearest to the guest are 3 C at 1.71 Å and 7 C at 1.95 to 1.96 Å."}, "D": {"r2SCAN_energy_eV": 1.71, "is": "Cr 0.6 Å from a site of C, with a displaced C atom 1.9 Å from it. Nearest to the guest are 6 C at 1.74 to 2.15 Å."}, "E": {"r2SCAN_energy_eV": 2.48, "is": "Cr on a site of C, with a displaced C atom 1.8 Å from it. Nearest to the guest are 5 C at 1.74 to 1.89 Å."}, "F": {"r2SCAN_energy_eV": 2.96, "is": "Cr between the sites. Nearest to the guest are 4 C at 1.61 to 1.81 Å and 2 C at 2.02 Å."}}, "hops": [{"hop": 1, "between": ["F", "A"], "largest_moves": "Cr by 0.9 Å", "r2SCAN_energies_along_it_eV": [2.96, 3.26, 0.52, 0.01, 0.01, 0.0], "is_the_highest": true, "its_moments_or_occupations_change_on_the_way": true}, {"hop": 2, "between": ["A", "A"], "largest_moves": "C by 0.5 Å", "r2SCAN_energies_along_it_eV": [0.0, 0.02, 0.11, 0.02, 0.0]}], "a_sequence_of_hops_that_repeats": [1, 1, 2], "at_the_highest_saddle": "Nearest to the guest are 7 C at 1.59 to 2.10 Å.", "in_HSE06": "Its value is from another path than this one, which comes close in r²SCAN."}, "r2SCAN_as_relaxed_by_sites_in_the_supercell_eV": {"128": 3.41, "432": 3.26, "128, for the larger cell's form and saddle": 3.29}, "structures": {"about": "The cells are the host's r²SCAN ones. The atoms are those within 4.5 Å of the guest, in Å from it, as r²SCAN relaxed them. The saddle needn't lie beside the lowest form.", "space_group": "Fd-3m (227)", "conventional_cell_ang": [[3.56, 0.0, 0.0], [0.0, 3.56, 0.0], [0.0, 0.0, 3.56]], "supercell_ang": [[0.0, 10.68, 10.68], [10.68, 0.0, 10.68], [10.68, 10.68, 0.0]], "lowest_form": ["Cr 0.00 0.00 0.00", "C -0.69 1.10 -1.18", "C 1.18 1.10 0.69", "C 1.05 -1.01 -1.05", "C -1.14 -0.80 1.14", "C 0.22 -1.88 -0.22", "C -0.18 -0.06 1.90", "C -1.90 -0.06 0.18", "C 0.15 1.97 -0.15", "C 2.02 0.12 -0.08", "C 0.08 0.12 -2.02", "C 0.90 -0.86 2.62", "C -2.62 -0.86 -0.90", "C 0.98 -2.65 0.80", "C -0.80 -2.65 -0.98", "C -0.80 2.74 0.80", "C -0.87 0.97 2.66", "C -2.66 0.97 0.87", "C 2.78 -0.82 0.82", "C -0.82 -0.82 -2.78", "C 1.83 -1.71 1.69", "C -1.69 -1.71 -1.84", "C -1.72 1.85 1.72", "C 2.81 0.96 -1.02", "C 1.02 0.96 -2.81", "C -1.80 -1.85 1.80", "C 1.02 2.80 -1.02", "C -1.72 1.87 -1.88", "C 1.88 1.87 1.72", "C 1.93 -1.75 -1.93", "C 1.89 1.85 -1.89", "C -0.84 -2.67 2.63", "C -2.63 -2.67 0.84", "C -2.66 -0.86 2.66", "C 0.96 2.73 2.60", "C -2.60 2.73 -0.96", "C 2.74 0.94 2.59", "C -2.60 0.94 -2.75", "C 0.07 -3.52 1.71", "C -1.71 -3.52 -0.07", "C 0.06 -1.76 3.51", "C -3.51 -1.76 -0.06", "C 1.83 0.05 3.48", "C -3.48 0.05 -1.83", "C 2.78 -2.63 -0.98", "C 0.98 -2.63 -2.78", "C -1.76 0.06 3.54", "C -3.54 0.06 1.76", "C 0.06 1.85 3.50", "C -3.50 1.85 -0.06", "C 2.78 2.75 0.80", "C -0.80 2.75 -2.78", "C 1.88 -3.53 -0.08", "C 0.08 -3.53 -1.88", "C 0.08 3.62 1.70", "C -1.70 3.62 -0.08", "C 2.79 -0.84 -2.79", "C 3.65 0.06 1.71", "C -1.71 0.06 -3.65", "C 3.65 -1.73 -0.08", "C 0.08 -1.73 -3.65", "C 1.89 3.65 -0.09", "C 0.09 3.65 -1.89", "C 3.67 1.85 -0.09", "C 0.09 1.85 -3.67", "C 3.67 0.06 -1.89", "C 1.89 0.06 -3.67"], "highest_saddle": ["Cr 0.00 0.00 0.00", "C 0.46 0.35 1.48", "C -0.59 1.54 -0.13", "C 1.54 -0.80 -0.21", "C -1.55 0.23 -1.05", "C 0.49 -1.62 -1.01", "C -0.52 -0.62 -1.91", "C -0.46 -0.57 1.97", "C -1.37 -1.48 0.80", "C 0.40 2.17 -0.97", "C -2.33 -0.62 -0.08", "C -0.46 -2.41 -0.06", "C 2.25 0.26 -0.97", "C 1.28 1.17 -1.82", "C 1.38 1.26 1.94", "C -1.42 2.18 0.86", "C 0.40 0.29 -2.74", "C 2.25 -1.53 0.85", "C -1.41 0.31 2.72", "C -2.26 1.19 1.74", "C 2.18 2.07 0.88", "C 0.42 -1.53 2.71", "C -2.31 1.20 -1.86", "C 1.30 -2.38 1.75", "C 1.30 2.99 -0.03", "C -3.16 0.30 0.85", "C 3.07 1.17 -0.03", "C 1.33 -2.44 -1.88", "C 0.42 -3.27 0.86", "C -1.39 -1.51 -2.74", "C 0.42 2.14 2.72", "C -0.48 3.00 1.77", "C 2.25 0.30 2.72", "C -0.49 3.02 -1.86", "C 3.09 -0.59 1.76", "C -3.20 -1.51 -0.94", "C -1.37 -3.28 -0.94", "C 3.12 -0.60 -1.86", "C -2.24 -2.36 1.74", "C -1.38 2.09 -2.73", "C -2.27 -2.39 -1.83", "C -2.31 3.02 -0.03", "C -0.49 1.21 3.58", "C 2.21 -1.50 -2.74", "C -0.49 1.19 -3.61", "C 1.32 -0.61 3.58", "C 1.30 -0.60 -3.61", "C -3.17 2.09 -0.93", "C 3.13 -2.42 -0.03", "C 0.41 3.87 0.86", "C 2.18 2.07 -2.71", "C 3.97 0.29 0.86", "C 2.21 -3.29 -0.94", "C -3.18 0.30 -2.74", "C -4.05 1.19 -0.04", "C -1.38 3.89 -0.94", "C -2.29 -0.58 3.56", "C 0.42 -3.30 -2.74", "C -2.28 -0.60 -3.62", "C -0.47 -2.40 3.56", "C -3.15 -1.47 2.64", "C 3.99 -1.50 -0.94", "C 1.31 -4.16 -0.04", "C -0.48 -2.39 -3.62", "C -1.36 -3.26 2.64", "C -4.04 -0.59 1.74", "C 0.41 0.30 4.45", "C -4.06 -0.60 -1.83"]}, "notes_on_the_results": {"doubts": ["At the highest saddle the closed shell isn't the lowest electronic state. With opposite spins free to part, and no net moment, a single point is lower in HSE06, at its own highest saddle in the smaller cell, by 0.65 eV. The barrier as calculated is the closed shell's, and so may be too high, though another hop, which wasn't tested, could limit its fall."]}, "warnings_in_any_run_including_those_set_aside": {"cutoff_below_recommended": "The cutoff of 420 eV is below the recommended 500 eV.", "changed_orbitals": "An atom's p, d or f electrons moved to other orbitals or atoms between two SCF runs.", "neb_end_point": "The last end point is at least 0.048 eV higher than another geometry on the same side of the energy maximum, so the barrier from this end point is underestimated.", "barrier_in_doubt": "The path is highest at an end point, so it has no barrier, to the accuracy of force_tolerance.", "neb_electronic_states": "The barrier may be based on energies from two different electronic states.", "lost_moment": "An atom or the cell lost its initial magnetic moment."}, "run_times": ["a first look at one charge, with several r²SCAN relaxations side by side, in our DFT code (129 atoms): 383 s on 16 vCPUs (AMD EPYC).", "a stretch of the search, which is many r²SCAN relaxations and elastic bands, in our DFT code, 4 runs (129 to 433 atoms): 2,147 to 6,812 s each on 16 vCPUs (AMD EPYC).", "r²SCAN single point, in our DFT code, 3 runs (129 atoms): 13 to 14 s each on 16 vCPUs (AMD EPYC).", "r²SCAN single point, at the higher cutoff and on the finer mesh, in our DFT code, 4 runs (433 atoms): 50 to 82 s each on 16 vCPUs (AMD EPYC).", "relaxations in r²SCAN and then in HSE06, in our DFT code, 2 runs (129 atoms): 58 to 59 s each on 16 vCPUs (AMD EPYC).", "elastic bands in r²SCAN and then in HSE06, with their ends' relaxations, in our DFT code, 2 runs (129 atoms): 595 to 617 s each on 16 vCPUs (AMD EPYC).", "HSE06 single point, in our DFT code (129 atoms): 45 s on 16 vCPUs (AMD EPYC).", "r²SCAN single points that test a closed shell against spin-polarised states, in our DFT code (433 atoms): 277 s on 16 vCPUs (AMD EPYC).", "r²SCAN and HSE06 single points that test a closed shell against spin-polarised states, in our DFT code, 2 runs (129 atoms): 218 to 323 s each on 16 vCPUs (AMD EPYC)."]}